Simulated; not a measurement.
{"formula": "Sc12Fe6Sn", "space_group": "Im-3", "property": "vacancy", "of": {"defect": "Fe vacancy", "charge": 0}, "method": {"name": "r²SCAN supercell, relaxed in a fixed cell", "program": "dft", "known_error": "In 25 pure metals the vacancy's energy was 0.3 eV from the measured one on average and up to 1.1 eV off; no alloy or metallic compound was checked, and of magnetic compounds only two oxides, whose O vacancies were 0.3 and 0.9 eV too high."}, "notes": ["It is in a ferromagnetic supercell of 76 atoms that repeats every 12.9 Å.", "The values leave out spin–orbit coupling.", "The remaining notes are on the crystal's structure and ground state.", "r²SCAN puts the magnetic metals Cr, Fe and Co too low in energy beside many of their compounds, so one that has been made can seem unstable, most of all where that element is among its competing phases.", "r²SCAN can give a metal moments that are too large, or that the real one lacks, and can choose the wrong order."], "structure": {"cell": {"a": 9.097}, "sites": [["Sc", "24g", 0, 0.1957, 0.2933], ["Fe", "12e", 0.1173, 0, 0.5], ["Sn", "2a", 0, 0, 0]], "relaxed_in": "r²SCAN", "starting_structure": "a calculated one from the Alexandria database"}, "values": {"formation_energy_with_its_atom_put_in_its_element_eV": -0.2, "the_same_with_no_atom_moved_eV": 0.54, "element_as": "ferromagnetic bcc Fe (space group Im-3m)", "change_of_net_moment_muB": -2.6}, "ground_state": {"method": "r²SCAN", "program": "dft", "energy_above_hull_meV_per_atom": 95, "magnetic_order": "ferromagnetic"}, "notes_on_the_results": {"notes": ["Since its energy is below zero, the perfect crystal would give up some Fe to the element.", "Relaxing moves the nearest atoms: 1 Fe by 1.07 Å inwards; 2 Sc by 0.34 Å inwards. The distances that shorten by 0.4 Å or more, to under 3.6 Å, are 2 Sc–Sc from 3.76 to 3.28 Å and 2 Fe–Sc from 4.27 to 3.01 Å.", "A learned potential (PET-OMat) gave DFT its first guess, and found no other low minimum by pushing the atoms around this vacancy. From the undistorted crystal, DFT reached the same energy."]}, "run_times": {"this_property": ["The learned potential PET-OMat, relaxations of a supercell with a vacancy (75 atoms, 1 defect position): 25 s on 16 vCPUs (AMD EPYC).", "r²SCAN relaxation in a fixed cell, 3 runs (16 k-points, spin-polarised): from 96 s (75 atoms, 4 steps) to 7.2 min (76 atoms, 5 steps) on 16 vCPUs, summing to 13 min.", "r²SCAN single point, 3 runs (spin-polarised): from 35 s (19 atoms, 500 k-points) to 7.3 min (75 atoms, 5×5×5 k-mesh) on 16 vCPUs, summing to 11 min.", "r²SCAN single point (19 atoms, 4×4×4 k-mesh, spin-polarised): 46 s on 4 vCPUs (Intel Xeon).", "Together these used 6.8 vCPU-hours.", "Its runs, timed or not, include those on the perfect crystal, but not any shared ones behind its element's energy."]}}